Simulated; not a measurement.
{"formula": "BeH2", "space_group": "Ibam", "property": "band gap under pressure", "method": {"name": "r²SCAN, from cells of slightly less and more volume with the shape and atoms relaxed, at 0 K", "program": "our DFT code", "known_error": "In our tests of r²SCAN on nine mostly stiff crystals without moments, the gap's dE/d ln V was on average 1.0 eV from the measured one and its dE/dP 7 meV per GPa, though a soft crystal's error per GPa can be many times that."}, "notes": ["The remaining notes are on the crystal's structure and ground state.", "The gap in r²SCAN is typically 20 to 30% too narrow, by our tests."], "caution": "The crystal's structure or ground state is in some doubt; see the notes after the results.", "values": {"gap_slope_with_pressure_meV_per_GPa": -73.8, "gap_slope_with_log_volume_eV": 1.91, "least_direct_gap_slope_with_log_volume_eV": 1.91, "hydrostatic_bulk_modulus_GPa": 25.8}, "structure": {"cell": {"a": 4.102, "b": 8.953, "c": 7.635}, "sites": [["Be", "4a", 0, 0, 0.25], ["Be", "8j", 0.1225, 0.1681, 0], ["H", "8j", 0.2228, 0.8109, 0], ["H", "16k", 0.2252, 0.0883, 0.1518]], "relaxed_in": "r²SCAN", "starting_structure": "a measured one from the Crystallography Open Database"}, "ground_state": {"method": "r²SCAN", "program": "our DFT code", "energy_above_hull_meV_per_atom": 0, "band_gap_eV": 6.0, "magnetic_order": "none"}, "notes_on_the_results": {"notes": ["With 2% less and more volume (steps of 0.02 in ln V), and the shape and atoms relaxed, the pressure changes by +0.54 and −0.49 GPa, which is a bulk modulus of 25.8 GPa. Each 1% of volume changes a by 0.49%, b by 0.30% and c by 0.21%.", "The r²SCAN gap changes by −37 meV when squeezed and by +39 meV when stretched, so dE/d ln V is 1.91 eV and dE/dP is −73.8 meV per GPa.", "The gap stays direct, so the least direct gap has nearly the same slope.", "The remaining notes are on the crystal's structure and ground state.", "Only estimates put some other structures of this formula higher, so one may still be lower. They rest partly on a stored DFT result in ABINIT's r²SCAN, shifted by a fit to the scale of our DFT code's r²SCAN, and partly on a structure that a learned potential relaxed, and DFT didn't."]}, "run_times": {"this_property": ["Our DFT code, r²SCAN relaxation in a fixed cell, 6 runs (18 atoms, 288 k-points): from 5 s (1 step) to 22 s (4 steps) on 16 vCPUs, summing to 61 s.", "Our DFT code, r²SCAN single point with band energies, 3 runs (18 atoms, 81 k-points, bands at 45 k-points): 7 s each on 4 vCPUs (AMD EPYC), summing to 21 s.", "Together these used 18 vCPU-minutes."]}}